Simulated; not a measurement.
{"formula": "CsCuCdO2", "space_group": "P2/c", "property": "effective masses", "method": {"name": "r²SCAN without spin–orbit coupling or phonons, as the bare bands' conductivity masses, averaged over each edge's carriers at 300 K", "program": "The DFT code and BoltzTraP2 26.3.1", "known_error": "In our tests against HSE06 with spin–orbit coupling, r²SCAN's mean masses were 8% off for the electrons of 12 semiconductors and 13% off for the holes of nine, which were mostly too light."}, "notes": ["A carrier's mass is the harmonic mean over directions.", "The distance to the next band is the least at one k-point, among the states within 0.1 eV of the edge.", "Coordinates of k are in the reciprocal axes of the conventional cell.", "The remaining notes are on the crystal's structure and ground state.", "r²SCAN binds monovalent Cu in oxides too weakly against divalent Cu and the metal, by about 0.1 eV for each Cu atom in our test against measurement. So it makes Cu₂O unstable against CuO and Cu, though the real one is stable.", "r²SCAN puts Cu's and Ag's filled d levels too high, so such a compound's gap is typically 0.8 to 1.5 eV too narrow, and can close."], "values": {"electron_mass_mₑ": 0.88, "electron_masses_by_direction_mₑ": {"at 13° from [10−1]": 0.68, "at 11° from [101]": 0.75, "along b": 1.7}, "electron_density_of_states_mass_mₑ": 0.95, "effective_density_of_conduction_states_at_300_K_per_cm3": 2.3e+19, "conduction_bottom_at": "Γ", "distance_to_the_next_conduction_band_eV": 1.01, "hole_mass_mₑ": 2.6, "hole_masses_by_direction_mₑ": {"at 2° from c": 1.6, "along b": 2.4, "at 2° from the normal to the bc plane": 10}, "hole_density_of_states_mass_mₑ": 3.1, "effective_density_of_valence_states_at_300_K_per_cm3": 1.4e+20, "valence_top_at": "zone-boundary point k = (0, 0.5, 0)", "distance_to_the_next_valence_band_eV": 0.0}, "structure": {"cell": {"a": 6.667, "b": 4.732, "c": 6.463, "beta": 104.16}, "sites": [["Cs", "2e", 0, 0.2701, 0.25], ["Cu", "2b", 0.5, 0.5, 0], ["Cd", "2f", 0.5, 0.9794, 0.25], ["O", "4g", 0.3125, 0.2141, 0.9618]], "relaxed_in": "r²SCAN", "starting_structure": "a calculated one from the Alexandria database"}, "ground_state": {"method": "r²SCAN", "program": "dft", "energy_above_hull_meV_per_atom": 46, "magnetic_order": "none"}, "run_times": {"this_property": ["r²SCAN single point with band energies (10 atoms, 48 k-points, bands at 78 k-points): 27 s on 4 vCPUs (Intel Xeon).", "r²SCAN single point with band energies, 4 runs (10 atoms, 48 k-points): from 6 s (bands at 261 k-points) to 19 s (bands at 320 k-points) on 16 vCPUs, summing to 52 s.", "BoltzTraP2, band interpolation and Boltzmann transport (10 atoms, 5 bands, 592 irreducible k-points): 11 s on 4 vCPUs (AMD EPYC).", "Together these used 16 vCPU-minutes."]}}